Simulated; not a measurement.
{"formula": "AuSnGeAs", "space_group": "R3m", "property": "orbital make-up of the electronic states", "method": {"name": "r²SCAN+rVV10, with Löwdin's projections of the states", "program": "our DFT code", "known_error": "In our tests on 61 crystals, our DFT code and VASP agreed within 0.05 eV on a centre and 1 point on a share nine times in ten, but another choice of orbitals often changes a share by 10 to 60% of itself, and typically moves a centre by 0.1 eV, or by 0.3 for an early metal's d and 0.7 for a metal's p."}, "notes": ["Our DFT code projects the states on free atoms' orbitals, made orthogonal by Löwdin's method, and our own script averages over energy, so counts and shares are approximate.", "A shell's centre is the mean energy of the middle 80% of its filled states, over all its element's atoms, and its marks are the means around their 10% and 90% points. Its count includes its share of the bonds, so a formally empty shell has one too.", "Energies are from the Fermi level, and states are counted down to −12 eV, or −17 for Sn 5s, Sn 5p, Ge 4s, Ge 4p, As 4s and As 4p. A shell may have gaps between its marks, so its centre is a mean and needn't be a level. Weight in a distant band can pull a mark far out, and the centre too.", "Densities of states are of both spins, and are converged to about 5%, except beside narrow peaks and in dips. Those at the Fermi level are averaged over about 0.1 eV, so beside a steep edge they take in its tail.", "The rest of the states lies in shells that aren't named, such as most elements' outer s, or in no orbital, as between the atoms. Most metals' empty p shells aren't projected on, so their neighbours' counts and shares take in part of that weight.", "These states are calculated without spin–orbit coupling, which would split Au 5d and Sn 5p."], "structure": {"cell": {"a": 3.855, "c": 23.494}, "sites": [["Au", "3a", 0, 0, 0], ["Sn", "3a", 0, 0, 0.3967], ["Ge", "3a", 0, 0, 0.8955], ["As", "3a", 0, 0, 0.5139]], "relaxed_in": "r²SCAN+rVV10", "starting_structure": "a calculated one from the Alexandria database"}, "values": {"filled_shells": {"Au 5d": {"electrons_per_atom": 9.6, "centre_eV": -5.16, "lower_mark_eV": -6.3, "upper_mark_eV": -3.8}, "Sn 5s": {"electrons_per_atom": 1.7, "centre_eV": -7.27, "lower_mark_eV": -9.9, "upper_mark_eV": -1.7}, "Sn 5p": {"electrons_per_atom": 2.4, "centre_eV": -3.6, "lower_mark_eV": -7.4, "upper_mark_eV": -0.6}, "Ge 4s": {"electrons_per_atom": 1.5, "centre_eV": -9.27, "lower_mark_eV": -13.4, "upper_mark_eV": -3.5}, "Ge 4p": {"electrons_per_atom": 2.5, "centre_eV": -4.39, "lower_mark_eV": null, "upper_mark_eV": -1.8}, "As 4s": {"electrons_per_atom": 1.6, "centre_eV": -11.97, "lower_mark_eV": -13.8, "upper_mark_eV": -6.4}, "As 4p": {"electrons_per_atom": 3.4, "centre_eV": -4.36, "lower_mark_eV": -8.8, "upper_mark_eV": -2.1}}, "states_at_the_fermi_level_per_eV_per_atom": 0.33, "mean_states_per_eV_per_atom_in_ranges_from_the_fermi_level": {"−1.5 to 0 eV": 0.21, "−0.3 to 0 eV": 0.27, "0 to 0.3 eV": 0.34, "0 to 1.5 eV": 0.43}, "shares_at_the_fermi_level_percent": {"Sn 5p": 39, "Ge 4p": 14, "Sn 5s": 9, "As 4p": 8, "As 4s": 7, "Au 5d": 7, "Ge 4s": 6, "the rest": 10}, "states_at_the_fermi_level_per_eV_per_atom_of_its_element": {"Au 5d": 0.088, "Sn 5s": 0.12, "Sn 5p": 0.53, "Ge 4s": 0.084, "Ge 4p": 0.18, "As 4s": 0.094, "As 4p": 0.11}}, "ground_state": {"method": "r²SCAN+rVV10", "program": "our DFT code", "energy_above_hull_meV_per_atom": 126, "magnetic_order": "none"}, "notes_on_the_results": {"notes": ["Part of Ge 4p lies far down, among the s bands, which pull its lower mark down to −10.7 eV, so that isn't given as a value.", "Within 1.5 eV of the Fermi level the density of states, per eV and atom and averaged over about 0.1 eV, is highest (0.60) at the upper end of that range. Within 1.5 eV of the Fermi level it is lowest (0.18) at −0.90 eV.", "The remaining notes are on the crystal's structure and ground state.", "The crystal's relaxation began in space group Cm with 4 atoms in the primitive cell, and ended within 0.03 Å of the higher symmetry of space group R3m."]}, "run_times": {"this_property": ["Our DFT code, r²SCAN+rVV10 single point with density of states (4 atoms, 11×11×11 k-mesh, 20×20×20 k-mesh for the density of states): 71 s on 16 vCPUs (AMD EPYC)."]}}